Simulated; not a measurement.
{"formula": "MoO(OH)", "space_group": "P2_1/m", "property": "magnetic ground state among collinear orders", "method": {"name": "r²SCAN+U+rVV10 (U = 2.7 eV on Mo)", "program": "dft", "known_error": "On oxides and halides with a U in our tests, it told rightly whether a magnet has a net moment or is an antiferromagnet in 158 of 184, missed measured ordered moments by 0.3 μB on average, and gave an order to 10 of 11 that really have none. Its competing phases and elements may have used any of our builds. Put on one zero, their energies agreed within 0.13 meV per atom in nine of ten, but about one magnetic run in fifty ended in another state."}, "notes": ["The moments are spins alone, and a site's is that within a sphere whose radius is about 0.4 of its atom's shortest bond. That holds only a third to three quarters of a 4d or 5d ion's spin."], "caution": "Some of these results are doubtful; see the notes after them.", "structure": {"cell": {"a": 4.877, "b": 3.303, "c": 5.554, "beta": 111.36}, "sites": [["Mo", "2e", 0.003, 0.25, 0.2433], ["O", "2e", 0.2274, 0.25, 0.661], ["O", "2e", 0.7752, 0.25, 0.8392], ["H", "2e", 0.4568, 0.25, 0.7361]], "relaxed_in": "r²SCAN+U+rVV10 (U = 2.7 eV on Mo)", "starting_structure": "a calculated one from the Alexandria database"}, "values": {"magnetic_order": "antiferromagnetic", "kind_of_order_is_decided_in_this_method": true, "net_moment_μB_per_formula_unit": 0.0, "site_moments_μB": {"Mo": [1.74, -1.74]}, "list_of_orders": [{"order": "the ground state's order (spins opposed in all of the Mo–Mo pairs at 3.16 Å, all at 3.37 Å and none at 4.92 Å)", "energy_meV_per_magnetic_atom": -50}, {"order": "spins opposed in all of the Mo–Mo pairs at 3.16 Å, all at 3.37 Å and all at 4.92 Å", "energy_meV_per_magnetic_atom": -50}, {"order": "spins opposed in all of the Mo–Mo pairs at 3.16 Å, none at 3.37 Å and none at 4.92 Å", "energy_meV_per_magnetic_atom": -47}, {"order": "spins opposed in all of the Mo–Mo pairs at 3.16 Å, none at 3.37 Å and all at 4.92 Å", "energy_meV_per_magnetic_atom": -45}, {"order": "parallel spins", "energy_meV_per_magnetic_atom": 0}]}, "ground_state": {"method": "r²SCAN+U+rVV10", "program": "dft", "energy_above_hull_meV_per_atom": 0}, "notes_on_the_results": {"notes": ["By their coarse meshes of k-points, the list's energies can be several meV off.", "Spins are opposed in all of the Mo–Mo pairs at 3.16 Å and in half at 3.30 Å. The spins form alternating (1 0 −2) layers, 2.7 Å apart.", "This is the lowest state found from 22 collinear starts. The list's distances and energies, per Mo, are from rougher runs with fewer k-points, on one structure close to the final one. With the two compared states relaxed and with the full k-points, this state lies 32 meV per Mo below parallel spins. The list leaves out further states, from −30 up.", "A U works against bonds between atoms of Mo or W, and favours moments in their place. In our tests the U stretched the Mo–Mo pairs of four halides 0.6 to 0.7 Å beyond their measured lengths, which r²SCAN alone missed by 0.2 to 0.3. It stretched two other crystals' by 0.2, and left several as they were. In this crystal, atoms of Mo or W have moments, and their polyhedra share edges or faces. Not all such neighbours really bond. But if these do, their moments, their couplings and the gap may be false, and a form with shorter bonds may be more stable. An oxide may also seem much more stable than it is: of 36 with such moments, the U lowered the energy above the hull in 28, and by over 100 meV per atom in 11.", "The gap in r²SCAN+U+rVV10 may be too narrow, but a U on Mo or W can also open a gap in a crystal that is really a metal."]}}